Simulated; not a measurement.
{"formula": "Ba2RhIrIn4", "space_group": "Amm2", "property": "Mössbauer parameters", "of": {"nucleus": "193Ir"}, "method": {"name": "r²SCAN", "program": "dft", "known_error": "These runs use's own PAW data, which differ from the ground state's."}, "notes": ["Spin–orbit coupling is left out, which can move the gradients at and beside Ir and In. In our tests it moved some heavy elements' by next to nothing, and Bi's in Bi₂Se₃ by over half."], "values": {"sites": {"Ir": {"isomer_shift_mm_per_s": 0.22, "quadrupole_splitting_mm_per_s": 3.4, "Vzz_1e21_V_per_m2": 22.0, "asymmetry": 0.15, "Vzz_axis": "along c (towards a neighbouring Ba)"}}}, "structure": {"cell": {"a": 8.055, "b": 4.493, "c": 11.617}, "sites": [["Ba", "2a", 0, 0, 0], ["Ba", "2b", 0.5, 0, 0.0999], ["Rh", "2a", 0, 0, 0.2643], ["Ir", "2b", 0.5, 0, 0.8317], ["In", "4c", 0.1939, 0, 0.717], ["In", "4c", 0.3049, 0, 0.3806]], "relaxed_in": "r²SCAN", "starting_structure": "a calculated one from the Open Quantum Materials Database"}, "ground_state": {"method": "r²SCAN", "program": "dft", "energy_above_hull_meV_per_atom": 19, "magnetic_order": "none"}, "notes_on_the_results": {"notes": ["The parameters are for atoms at rest. Velocities are for the γ ray of 73 keV. The splitting has the sign of eQVzz, for the ground level's tabulated quadrupole moment Q of +751 mb (Stone, IAEA, INDC(NDS)-0833, 2021).", "By Löwdin's projections in the DFT code, Ir's d orbitals hold 8.27 electrons, and dxy + dx²−y² − (dxz + dyz)/2 − dz² is −0.12, with z along the axis of Vzz. These counts move charge from anions to cations, so they compare only between sites with like neighbours, and to about 0.03 electron. A positive imbalance makes Vzz more positive, but uneven p orbitals, which aren't counted, often outweigh it.", "The isomer shift is against Ir metal, from the density at the nucleus by a straight line that is fitted to the measured shifts of 7 sites. So few sites make the known error itself unsure, and five of them are complex ions, which we calculated in salts of our own choice."]}, "run_times": {"this_property": ["r²SCAN single point with electric field gradients (8 atoms, 1,944 k-points): 3.2 min on 4 vCPUs (Intel Xeon).", "r²SCAN single point with electric field gradients on a coarser k-mesh as a check (8 atoms, 864 k-points): 83 s on 4 vCPUs (Intel Xeon).", "r²SCAN single point (8 atoms, 480 k-points): 56 s on 4 vCPUs (AMD EPYC).", "Together these used 22 vCPU-minutes."]}}